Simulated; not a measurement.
{"formula": "Ga2Te5", "space_group": "I4/m", "property": "point defect", "of": {"defect": "I on Te's site", "site": ["Te", "8h", 0.1855, 0.3303, 0]}, "method": {"name": "r²SCAN+rVV10 supercell at one k-point, searched from several starting structures in PBEsol, corrected for its size, and set against HSE06's band edges", "program": "VASP 6.6.1, with our DFT code for the band edges and the permittivity, and pydefect 0.10.1 for the correction", "known_error": "Twenty donors' levels were 0.15 eV from measured ones on average, but the seven deeper than 0.1 eV were 0.4 off and the worst 1.4; formation energies were 0.5 eV off for Schottky and Frenkel pairs, nearly all in halides, and a like calculation of neutral oxygen vacancies was 0.8 eV off."}, "notes": ["I₂ is taken as no richer than at 1000 K and 1 bar, and all else is at 0 K.", "A DX centre isn't ruled out, since the search has missed that deep state of charge −1 in other such donors. Only the nearest neighbours are listed, so longer bonds may be left out.", "The remaining notes are on the crystal's structure and ground state.", "Without spin–orbit coupling, a narrow gap in r²SCAN+rVV10 of a compound of Sb, Te, Hg or Tl can be too wide as well as too narrow."], "caution": "Some of these results are doubtful; see the notes after them.", "values": {"host_band_gap_eV": 1.51, "stable_charges": [1, 0], "further_charges_may_be_stable": true, "transition_levels": [{"charges": "+1/0", "above_valence_band_eV": 1.51, "below_conduction_band_eV": 0.01, "kind": "shallow donor"}], "formation_energy_with_fermi_level_at_valence_band_top_eV": {"+1": 0.49, "0": 2.0}, "formation_energy_with_fermi_level_in_mid_gap_eV": 1.25, "growth_for_these_energies": {"favours_the_defect": "most", "chemical_potentials_from_elements_at_0_K_eV": {"I": -1.06, "Te": -0.05}, "in_equilibrium_with": ["I₂ gas at 1000 K and 1 bar", "solid Ga₂Te₃ from the Materials Project"]}}, "structure": {"cell": {"a": 8.004, "c": 6.862}, "sites": [["Ga", "4d", 0, 0.5, 0.25], ["Te", "2a", 0, 0, 0], ["Te", "8h", 0.1855, 0.3303, 0]], "relaxed_in": "r²SCAN+rVV10", "starting_structure": "a calculated one from the Materials Project"}, "ground_state": {"method": "r²SCAN+rVV10", "program": "our DFT code", "energy_above_hull_meV_per_atom": 0, "magnetic_order": "none"}, "notes_on_the_results": {"notes": ["Charges from +1 to −1 were calculated, in a supercell of 56 atoms whose images lie 13.2 Å apart. There, at one mean-value k-point, away from Γ, VASP relaxed nine defect structures with PBEsol, and then, with r²SCAN+rVV10, the best at each charge that the defect held. A relaxation stops, often at its first step in the second functional, once it is predicted to gain under 4 meV more in the first or 8 meV in the second, and that gain is counted. One that runs out of steps may have up to 50 meV left. The size correction (after Kumagai and Oba) uses a static permittivity of 13 to 27 by axis. Of two sites it is on the one that is lowest at a charge of +1, by 0.66 eV in PBEsol. Its other charges were started only there, and on another site its levels may differ.", "Aligned by the mean electrostatic potential, HSE06's valence-band top lies 0.17 eV below r²SCAN+rVV10's, and its conduction-band bottom 0.18 eV above r²SCAN+rVV10's, whose gap is 1.17 eV with the supercell's settings. These values leave out spin–orbit coupling, which narrows the ground state's gap by 0.05 eV. Unless it is said below, a deep level stays put while those edges move, so its depth changes by that edge's shift.", "The level (+1/0) is shallow: no deeper state of its electron was found by a search that began in PBEsol, and a hydrogen-like model with a calculated band mass of 0.21 free-electron masses binds it by under 0.01 eV.", "At a charge of +1, it has 2 Ga at 2.75 Å, where Te had 2 Ga at 2.64 Å and 1 Te at 3.03 Å.", "The remaining notes are on the crystal's structure and ground state.", "Only estimates put some other structures of this formula higher, so one may still be lower. They rest on stored DFT results in our DFT code's r²SCAN, shifted by a fit to the scale of our DFT code's r²SCAN+rVV10. Only the shift depends on structures that a learned potential relaxed."]}, "run_times": {"this_property": ["Our DFT code, r²SCAN single point, 2 runs (7 atoms): 4 s (45 k-points) and 6 s (192 k-points) on 4 vCPUs (AMD EPYC).", "Our DFT code, r²SCAN single point with band energies, 3 runs (7 atoms): from 6 s (45 k-points, bands at 30 k-points) to 7 s (108 k-points, bands at 4 k-points) on 4 vCPUs (AMD EPYC), summing to 20 s.", "Our DFT code, HSE06 single point with band energies (7 atoms, 4×4×4 k-mesh, bands at 3 k-points): 37 s on 16 vCPUs (AMD EPYC).", "Our DFT code, r²SCAN DFPT Γ-point phonons, permittivity and Born charges with their ground state (7 atoms, 96 k-points, 7×7×7 k-mesh for the density and further k-points of its own for the field's response): 48 s on 16 vCPUs (AMD EPYC).", "pydefect, finite-size charge corrections, 8 runs: 2 to 3 s each on 4 vCPUs (AMD EPYC), summing to 20 s.", "Its runs, timed or not, include those on the perfect crystal, and any on an element, but not those behind its hull of competing phases."]}}